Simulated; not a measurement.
{"property": "core-level binding energies and their shifts (XPS)", "surface": "bare C54-TiSi₂(001)", "species": "C4F8 (octafluorocyclobutane), after a reaction on the surface. It is split into F (bonded to the surface's Ti), C4F5 (bonded to the surface's Ti) and 2 × F (bonded to the surface's Si and Ti). Within the adsorbate 3 C–F bonds opened. Within the slab 1 Si–Si bond formed.", "structure_from": "r²SCAN+rVV10 in our DFT code relaxed it, after a search with a learned potential. That search was for the whole adsorbate and met this product on the way, so other products may lie lower, and the barrier to it wasn't calculated. In that functional it lies at -6.47 eV from the clean slab and the free adsorbate.", "series": ["Core levels of the products of the adsorption of the fluorocarbons on bare C54-TiSi₂(001), changing the carbon frame", "Core levels of the products of the adsorption of C4F8 on bare silicides and aluminides, changing the compound"], "slab": "The slab was cut from the bulk crystal, with 4 atomic layers. The lowest 2 are held at the bulk's places. Here its cell has 32 Ti, 64 Si, 8 F and 4 C in all, on 1.57 nm², which makes 0.64 of the added species per nm². This four-layer slab takes a slight (2×1) distortion, which is calculated and not a measured one. The clean face is metastable, as a rearranged form of a slab of 96 atoms lies about 1.1 eV lower in r²SCAN+rVV10.", "definition": "A binding energy is the energy that takes one electron out of that atom's core shell, with the other electrons relaxed and the nuclei held, as in the main line of an X-ray photoelectron spectrum (XPS). It counts from the Fermi level. For a shift from a gas, the clean face's work function is added. A shift is this line less the other, so that a positive one is a higher binding energy. Its initial-state part is the change in the depth of the shell's Kohn–Sham level without a hole, and its final-state part is the rest, which is negative where the hole is better screened. Satellites, multiplets and vibrations are left out.", "method": "Plane-wave PAW DFT in VASP 6.6.1, in r²SCAN, RPBE and PBEsol, all on that one structure, with a cutoff of 450 eV, real-space projectors, Gaussian smearing of 0.15 eV, a Γ-centred 3×3 mesh, and the Coulomb kernel cut off across the vacuum. The PAW files are Ti_sv, Si_GW, F and C. Each energy is the difference of two self-consistent total energies, with and without the hole (ΔSCF). The hole is spherical and has no spin, and the rest of the core is frozen. The runs have no spin. The electron goes to the Fermi level. Our own classical correction, for a charge and its mirror image with the calculated dipole, takes out the repulsion of the hole's periodic images. Charges are Bader's, from critic2, and count the hole's own. They're only a rough guide to a shift, since a hole makes its atom's basin swell, and the border between two atoms of one element moves easily. So a species' gain of Bader electrons overstates what the hole draws from the slab, most of all where its atom is bonded to the surface. A bond here is a distance within about 0.4 Å of the sum of two covalent radii.", "scale": "The calculation gives only differences, so each functional is made to match one measured line of each element, which no shift depends on: F 1s at 694.31 eV in HF gas (as given by Beach, 1985); C 1s at 290.84 eV in CH4 gas (as given by Wang and Chong, 2025); Ti 2p3/2 at 453.8 eV from the Fermi level in titanium (as given by the X-Ray Data Booklet); Si 2p3/2 at 107.1 eV in SiH4 gas (our estimate from the 107.3 eV that Ozaki et al., 2016 give for Si 2p, which we take for the doublet's centre).", "known_errors": "Our lab check was on faces of metals, clean and with atoms or small molecules. r²SCAN missed 19 measured shifts of the substrate's own top atoms by 0.07 eV on average, or 20% of their mean size (RPBE by 0.06 eV and PBEsol by 0.06 eV), and by 0.1 at most, and had the right sign in 15 of the 15 of 0.2 eV or more. It missed 34 binding energies by 0.20 eV on average, or 0.05% (RPBE by 0.26 eV and PBEsol by 0.27 eV), and by 0.7 at most. In a change of those from one species or surface to another it missed by 0.29 eV, or 23% of the changes' mean size. That met our own marks. It had no case like this one, with such a species on this sort of substrate, so these values' errors may be larger. The scale of Ti is set in a metallic crystal, and carries over to other materials less well. On such scales r²SCAN's binding energies of gases were off from measurements by -0.1 to +0.1 eV for Sn, -1.2 to -0.3 eV for Ti, -1.1 to -0.3 eV for Cr, +0.3 to +0.4 eV for Fe and +0.2 to +0.9 eV for Co (at most 0.3%), and no other element was tested. A distance between such a line and another element's has that error too, and shifts between like compounds should be surer. On the molecules by which we chose the PAW files, r²SCAN's shifts differed on average from those of all-electron PySCF, whose whole core relaxes, by 0.03 eV for F (3%; 8 molecules; 0.01 eV in the final-state part alone), 0.05 eV for C (1%; 10 molecules; 0.03 eV in the final-state part alone), 0.09 eV for Ti (3%; 3 molecules; 0.10 eV in the final-state part alone) and 0.18 eV for Si (7%; 6 molecules; 0.11 eV in the final-state part alone). In tests on Al, Cu or Ru, a line moved by 0.02 eV on average and 0.07 at most with the holes twice as far apart, at the same coverage (6 holes, in PBEsol); by 0.01 eV on average and 0.02 at most with a finer k-mesh (6 holes, in PBEsol); by 0.04 eV on average and 0.14 at most with a cutoff of 600 eV and exact projectors (6 holes, in r²SCAN). At the top of a tall species the holes' distance moved one by 0.11 eV. No thicker slab of a metal was tested. No shift of a surface species from a free molecule was checked against measurements, and such a one also has the error of the face's vacuum level. The lines are for this coverage, and include the field of the species in the other cells. In three PBEsol tests outside metals, a quarter of the coverage moved a line by 0.14 to 0.37 eV, or 14 to 27% of the species' change to the vacuum level. A line also depends on its structure: bonds 0.02 Å shorter moved one molecule's Hf 4f by 0.22 eV.", "substrate": {"about": "Its own lines are of a hole in a supercell of 108 atoms of the bulk crystal, at the slab's calculated lattice. The scales' crystals have lattices of their own, so even a pure metal's line can differ a little from the one that sets its scale.", "binding_energy_eV": {"Ti 2p3/2": {"r²SCAN": 453.35, "RPBE": 453.39, "PBEsol": 453.36}, "Si 2p3/2": {"r²SCAN": 98.97, "RPBE": 99.08, "PBEsol": 99.16}}, "clean_face's_work_function_eV": {"r²SCAN": 3.76, "RPBE": 3.66, "PBEsol": 3.84}, "work_function_with_the_species_in_r²SCAN_eV": 5.04}, "lines": [{"line": "F 1s", "atom": "F1", "which_is": "F, bonded to Si and Ti of the surface", "atoms_like_it_with_itself": 2, "bond_lengths_ang": {"surface Si": [1.77], "surface Ti": [2.18]}, "height_over_the_clean_face's_outermost_heavy_atom_ang": 1.4, "binding_energy_eV": {"r²SCAN": 685.2, "RPBE": 685.08, "PBEsol": 685.19}, "shifts": [{"from": "free C4F8's F bonded to C", "eV": {"r²SCAN": -5.77, "RPBE": -5.75, "PBEsol": -5.65}, "initial-state_part_in_r²SCAN_eV": -2.2, "final-state_part_in_r²SCAN_eV": -3.57}], "in_r²SCAN": {"bader_charge_without_and_with_the_hole_e": [-0.87, -0.12], "species'_gain_of_bader_electrons_with_the_hole": 0.3, "range_of_the_like_atoms'_initial-state_shifts_from_this_one_eV": [0.0, 0.07], "correction_for_the_hole's_images_already_included_eV": 0.0}}, {"line": "C 1s", "atom": "C2", "which_is": "C in C4F5, bonded to 2 C, and to Ti of the surface", "atoms_like_it_with_itself": 1, "bond_lengths_ang": {"C": [1.35, 1.53], "surface Ti": [2.15]}, "height_over_the_clean_face's_outermost_heavy_atom_ang": 2.2, "binding_energy_eV": {"r²SCAN": 283.4, "RPBE": 283.34, "PBEsol": 283.54}, "shifts": [{"from": "free C4F8's C bonded to 2 F and 2 C", "eV": {"r²SCAN": -9.94, "RPBE": -9.74, "PBEsol": -9.59}, "initial-state_part_in_r²SCAN_eV": -6.67, "final-state_part_in_r²SCAN_eV": -3.27}], "in_r²SCAN": {"bader_charge_without_and_with_the_hole_e": [-0.35, -1.14], "species'_gain_of_bader_electrons_with_the_hole": 0.68, "correction_for_the_hole's_images_already_included_eV": -0.02}}, {"line": "F 1s", "atom": "F3", "which_is": "F, bonded to Ti of the surface", "atoms_like_it_with_itself": 1, "bond_lengths_ang": {"surface Ti": [1.79]}, "height_over_the_clean_face's_outermost_heavy_atom_ang": 1.9, "binding_energy_eV": {"r²SCAN": 683.57, "RPBE": 683.54, "PBEsol": 683.64}, "shifts": [{"from": "free C4F8's F bonded to C", "eV": {"r²SCAN": -7.39, "RPBE": -7.29, "PBEsol": -7.2}, "initial-state_part_in_r²SCAN_eV": -3.61, "final-state_part_in_r²SCAN_eV": -3.78}], "in_r²SCAN": {"bader_charge_without_and_with_the_hole_e": [-0.66, 0.0], "species'_gain_of_bader_electrons_with_the_hole": 0.39, "correction_for_the_hole's_images_already_included_eV": -0.01}}, {"line": "F 1s", "atom": "F4", "which_is": "F in C4F5, bonded to C", "atoms_like_it_with_itself": 4, "bond_lengths_ang": {"C": [1.36]}, "height_over_the_clean_face's_outermost_heavy_atom_ang": 3.3, "binding_energy_eV": {"r²SCAN": 686.67, "RPBE": 686.57, "PBEsol": 686.61}, "shifts": [{"from": "free C4F8's F bonded to C", "eV": {"r²SCAN": -4.29, "RPBE": -4.26, "PBEsol": -4.23}, "initial-state_part_in_r²SCAN_eV": -2.3, "final-state_part_in_r²SCAN_eV": -1.99}], "in_r²SCAN": {"bader_charge_without_and_with_the_hole_e": [-0.68, 0.04], "species'_gain_of_bader_electrons_with_the_hole": 0.37, "range_of_the_like_atoms'_initial-state_shifts_from_this_one_eV": [-0.09, 0.06], "correction_for_the_hole's_images_already_included_eV": -0.1}}, {"line": "F 1s", "atom": "F5", "which_is": "F in C4F5, bonded to C", "atoms_like_it_with_itself": 1, "bond_lengths_ang": {"C": [1.33]}, "height_over_the_clean_face's_outermost_heavy_atom_ang": 3.0, "binding_energy_eV": {"r²SCAN": 687.11, "RPBE": 687.04, "PBEsol": 687.08}, "shifts": [{"from": "free C4F8's F bonded to C", "eV": {"r²SCAN": -3.85, "RPBE": -3.8, "PBEsol": -3.76}, "initial-state_part_in_r²SCAN_eV": -1.37, "final-state_part_in_r²SCAN_eV": -2.48}], "in_r²SCAN": {"bader_charge_without_and_with_the_hole_e": [-0.68, 0.03], "species'_gain_of_bader_electrons_with_the_hole": 0.43, "correction_for_the_hole's_images_already_included_eV": -0.05}}, {"line": "C 1s", "atom": "C6", "which_is": "C in C4F5, bonded to F and 2 C", "atoms_like_it_with_itself": 1, "bond_lengths_ang": {"F": [1.33], "C": [1.35, 1.49]}, "height_over_the_clean_face's_outermost_heavy_atom_ang": 3.1, "binding_energy_eV": {"r²SCAN": 285.96, "RPBE": 285.82, "PBEsol": 285.97}, "shifts": [{"from": "free C4F8's C bonded to 2 F and 2 C", "eV": {"r²SCAN": -7.38, "RPBE": -7.26, "PBEsol": -7.16}, "initial-state_part_in_r²SCAN_eV": -4.05, "final-state_part_in_r²SCAN_eV": -3.33}], "in_r²SCAN": {"bader_charge_without_and_with_the_hole_e": [0.51, -0.47], "species'_gain_of_bader_electrons_with_the_hole": 0.73, "correction_for_the_hole's_images_already_included_eV": -0.02}}, {"line": "C 1s", "atom": "C7", "which_is": "C in C4F5, bonded to 2 F and 2 C", "atoms_like_it_with_itself": 2, "bond_lengths_ang": {"F": [1.35, 1.36], "C": [1.53, 1.56]}, "height_over_the_clean_face's_outermost_heavy_atom_ang": 3.3, "binding_energy_eV": {"r²SCAN": 289.06, "RPBE": 288.84, "PBEsol": 288.93}, "shifts": [{"from": "free C4F8's C bonded to 2 F and 2 C", "eV": {"r²SCAN": -4.28, "RPBE": -4.23, "PBEsol": -4.2}, "initial-state_part_in_r²SCAN_eV": -2.2, "final-state_part_in_r²SCAN_eV": -2.08}], "in_r²SCAN": {"bader_charge_without_and_with_the_hole_e": [1.23, 0.27], "species'_gain_of_bader_electrons_with_the_hole": 0.47, "range_of_the_like_atoms'_initial-state_shifts_from_this_one_eV": [0.0, 0.09], "correction_for_the_hole's_images_already_included_eV": -0.09}}, {"line": "Ti 2p3/2", "atom": "Ti8", "which_is": "surface Ti bonded to 7 Si, and to F of the species", "atoms_like_it_with_itself": 2, "bond_lengths_ang": {"Si": "2.60 to 2.86", "species F": [2.18]}, "height_over_the_clean_face's_outermost_heavy_atom_ang": 0.0, "binding_energy_eV": {"r²SCAN": 454.06, "RPBE": 454.04, "PBEsol": 454.01}, "shifts": [{"from": "the substrate's own line", "eV": {"r²SCAN": 0.71, "RPBE": 0.65, "PBEsol": 0.65}, "initial-state_part_in_r²SCAN_eV": 1.05, "final-state_part_in_r²SCAN_eV": -0.34}], "in_r²SCAN": {"bader_charge_without_and_with_the_hole_e": [1.32, 0.92], "correction_for_the_hole's_images_already_included_eV": 0.0}}, {"line": "Si 2p3/2", "atom": "Si9", "which_is": "surface Si bonded to 2 Si and 3 Ti, and to F of the species", "atoms_like_it_with_itself": 2, "bond_lengths_ang": {"Si": [2.54, 2.58], "Ti": [2.61, 2.62, 2.83], "species F": [1.79]}, "height_over_the_clean_face's_outermost_heavy_atom_ang": 0.0, "binding_energy_eV": {"r²SCAN": 100.01, "RPBE": 100.05, "PBEsol": 100.13}, "shifts": [{"from": "the substrate's own line", "eV": {"r²SCAN": 1.04, "RPBE": 0.97, "PBEsol": 0.97}, "initial-state_part_in_r²SCAN_eV": 1.04, "final-state_part_in_r²SCAN_eV": 0.0}], "in_r²SCAN": {"bader_charge_without_and_with_the_hole_e": [0.15, -0.32], "correction_for_the_hole's_images_already_included_eV": 0.0}}, {"line": "Ti 2p3/2", "atom": "Ti10", "which_is": "surface Ti bonded to 8 Si, and to F of the species", "atoms_like_it_with_itself": 1, "bond_lengths_ang": {"Si": "2.62 to 2.90", "species F": [1.79]}, "height_over_the_clean_face's_outermost_heavy_atom_ang": 0.2, "binding_energy_eV": {"r²SCAN": 454.44, "RPBE": 454.41, "PBEsol": 454.37}, "shifts": [{"from": "the substrate's own line", "eV": {"r²SCAN": 1.09, "RPBE": 1.02, "PBEsol": 1.01}, "initial-state_part_in_r²SCAN_eV": 1.19, "final-state_part_in_r²SCAN_eV": -0.1}], "in_r²SCAN": {"bader_charge_without_and_with_the_hole_e": [1.51, 1.11], "correction_for_the_hole's_images_already_included_eV": 0.0}}, {"line": "Ti 2p3/2", "atom": "Ti11", "which_is": "surface Ti bonded to 8 Si, and to C of the species", "atoms_like_it_with_itself": 1, "bond_lengths_ang": {"Si": "2.60 to 2.84", "species C": [2.15]}, "height_over_the_clean_face's_outermost_heavy_atom_ang": 0.0, "binding_energy_eV": {"r²SCAN": 453.92, "RPBE": 453.9, "PBEsol": 453.86}, "shifts": [{"from": "the substrate's own line", "eV": {"r²SCAN": 0.57, "RPBE": 0.51, "PBEsol": 0.5}, "initial-state_part_in_r²SCAN_eV": 0.79, "final-state_part_in_r²SCAN_eV": -0.22}], "in_r²SCAN": {"bader_charge_without_and_with_the_hole_e": [1.4, 0.99], "correction_for_the_hole's_images_already_included_eV": 0.0}}], "agreement_of_the_functionals": {"shifts_whose_sign_they_agree_on": 11, "shifts_whose_sign_they_disagree_on": 0, "their_mean_span": "0.12 eV, or 3% of the shifts' mean size"}, "clean_face's_top_atoms'_binding_energies_in_r²SCAN_eV": ["Si bonded to 2 Si and 4 Ti, 0.1 Å deep: 99.04", "Ti bonded to 8 Si, 0.1 Å deep: 453.74", "Ti bonded to 10 Si, 2.2 Å deep: 453.35", "Ti bonded to 10 Si, 2.1 Å deep: 453.68", "Si bonded to 2 Si and 5 Ti, 2.2 Å deep: 99.11"], "structure": {"about": "In Å, with z along the outward normal. The atoms with lines are numbered, and the rest of the species and the slab's nearest atoms follow.", "cell_ang": [[12.547, 0.0, 0.0], [-1.763, 12.492, 0.0], [0.0, 0.0, 22.0]], "atoms": ["F1 0.00 0.00 0.00", "C2 -1.81 3.12 0.75", "F3 -2.47 -1.75 0.49", "F4 -3.98 3.22 1.86", "F5 0.17 4.29 1.58", "C6 -0.99 3.65 1.68", "C7 -2.73 2.68 1.88", "Ti8 1.65 -0.16 -1.42", "Si9 -3.56 0.75 -1.39", "Ti10 -2.77 -1.75 -1.27", "Ti11 -1.84 3.00 -1.40", "F -4.68 1.20 -0.06", "C -1.77 3.33 2.91", "F -2.27 4.38 3.61", "F -1.20 2.49 3.81", "F -2.89 1.34 2.03", "Si -0.99 0.54 -1.36", "Ti -6.29 1.38 -1.42", "Si -3.25 -0.45 -3.61", "Si -2.34 4.30 -3.59", "Si 1.23 1.15 -3.62", "Si 2.55 -2.59 -1.53", "Ti -4.09 2.17 -3.52", "Si 2.17 -1.44 -3.63", "Si -1.41 1.68 -3.61", "Si 0.86 2.39 -1.58", "Si -2.30 -3.04 -3.57", "Si -5.44 -1.31 -1.50", "Si 3.52 1.82 -1.43", "Si -4.57 -3.79 -1.50", "Si 4.38 -0.56 -1.43", "Si -0.14 5.17 -1.56", "Si -2.74 5.65 -1.47", "Si -1.89 -4.42 -1.47", "Si -4.58 3.74 -1.58", "Si -0.02 -2.46 -1.60", "Ti -0.55 -0.92 -3.52", "Si -5.83 0.05 -3.57", "Ti 0.39 3.76 -3.62", "Ti 3.96 0.62 -3.65"]}, "run_times": ["the ground state of a slab in VASP, in PBEsol and then RPBE and then r²SCAN (108 atoms): 3,601 s on 16 vCPUs (Intel Xeon).", "a core hole of a slab in VASP, in PBEsol and then RPBE and then r²SCAN, 11 runs (108 atoms): 1,766 to 5,235 s each on 16 vCPUs (AMD EPYC, Intel Xeon)."]}